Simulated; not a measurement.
{"formula": "SrSn5Te6", "space_group": "C2/m", "property": "phonon spectrum", "method": {"name": "harmonic phonons by finite displacements in r²SCAN+rVV10", "program": "Our DFT code for the forces and phonopy 4.13 for the dynamical matrices, with our own scripts for the force constants, their interpolation and the sums", "known_error": "In our tests of r²SCAN, 11 of 136 crystals with a measured structure had an imaginary mode, and in 7 crystals whose lowest mode was at 20i to 73i cm⁻¹, VASP's lay within 9 cm⁻¹ of it. Those tests had phonopy's usual interpolation, and not this one, which hasn't been tested against measurement. It's least sure for the softest sound waves, which it can make too stiff or too soft, above all in layers, chains or molecules."}, "notes": ["The force constants are from frozen waves at 6 distinct wavevectors, on a superlattice that is at least 15 Å across.", "The LO–TO splitting is from Born charges and ε∞ found by perturbation theory in our DFT code with r²SCAN.", "The optical frequencies at Γ are without the shift of the longitudinal modes.", "The zone's boundary is listed only where a wave doubles the cell.", "A negative frequency is an imaginary one.", "Wavevectors q are in the reciprocal axes of the conventional cell. After ≡ comes the shortest equivalent one.", "The values leave out spin–orbit coupling.", "The remaining notes are on the crystal's structure and ground state.", "Without spin–orbit coupling, a narrow gap in r²SCAN+rVV10 of a compound of Sb, Te, Hg or Tl can be too wide as well as too narrow.", "With spin–orbit coupling a gap in r²SCAN+rVV10 is usually too narrow, so it needn't be nearer the real one than the gap without."], "caution": "Some of these results are doubtful; see the notes after them.", "values": {"has_imaginary_modes": true, "most_imaginary_frequency_cm-1": -21, "most_imaginary_at": "Γ", "highest_frequency_cm-1": 146, "optical_frequencies_at_gamma_cm-1": [-21, 24, 26, 42, 52, 52, 55, 56, 60, 60, 61, 62, 70, 71, 72, 77, 80, 87, 87, 91, 93, 94, 96, 99, 99, 101, 102, 109, 115, 122, 133, 135, 135], "highest_longitudinal_frequency_at_gamma_cm-1": 143, "frequencies_at_zone_boundary_cm-1": {"q = (1/2, 1/2, 1/2)": [26, 33, 37, 38, 41, 43, 46, 46, 49, 51, 51, 54, 59, 63, 67, 69, 70, 72, 73, 82, 82, 85, 91, 93, 94, 98, 100, 102, 107, 108, 113, 123, 125, 134, 135, 139], "q = (1, 0, 0) ≡ (0, 1, 0)": [29, 30, 31, 32, 33, 42, 49, 51, 52, 52, 54, 55, 62, 63, 64, 70, 71, 72, 73, 77, 82, 86, 92, 94, 94, 98, 98, 101, 102, 111, 114, 123, 133, 133, 135, 139], "q = (1/2, 1/2, 0)": [34, 37, 45, 47, 48, 50, 51, 53, 54, 56, 58, 59, 62, 67, 73, 73, 75, 75, 79, 81, 81, 86, 87, 88, 93, 94, 99, 100, 102, 109, 111, 114, 130, 134, 136, 143], "q = (1, 0, 1/2) ≡ (0, 1, 1/2)": [37, 40, 41, 42, 51, 51, 51, 53, 54, 54, 56, 56, 62, 66, 72, 72, 73, 78, 80, 80, 80, 82, 88, 92, 92, 98, 99, 102, 107, 108, 112, 114, 120, 134, 136, 143], "q = (0, 0, 1/2)": [44, 44, 45, 46, 46, 48, 52, 55, 57, 58, 60, 61, 64, 64, 68, 72, 73, 77, 80, 82, 85, 86, 88, 91, 92, 95, 98, 100, 102, 107, 108, 111, 133, 138, 138, 146]}, "dispersion_cm-1": {"(ζ, 0, 0)": {"ζ = 0": [-17, 0, 0, 0, 24, 41, 52, 52, 55, 55, 60, 60, 61, 61, 69, 71, 72, 77, 78, 87, 87, 91, 92, 93, 95, 99, 99, 101, 102, 109, 115, 117, 122, 135, 135, 142], "ζ = 1/2*": [37, 37, 44, 46, 48, 49, 50, 55, 55, 57, 57, 65, 67, 69, 70, 71, 75, 78, 78, 79, 81, 82, 90, 91, 94, 94, 98, 100, 104, 106, 108, 112, 126, 133, 138, 145], "ζ = 1": [29, 30, 31, 32, 33, 42, 49, 51, 52, 52, 54, 55, 62, 63, 64, 70, 71, 72, 73, 77, 82, 86, 92, 94, 94, 98, 98, 101, 102, 111, 114, 123, 133, 133, 135, 139]}, "(0, ζ, 0)": {"ζ = 0": [-21, 0, 0, 0, 26, 41, 52, 52, 55, 56, 56, 60, 61, 62, 69, 71, 72, 77, 80, 86, 87, 91, 91, 95, 96, 96, 99, 101, 102, 109, 115, 118, 122, 133, 135, 143], "ζ = 1/2*": [14, 18, 29, 40, 40, 43, 45, 47, 49, 56, 60, 62, 65, 65, 65, 65, 66, 68, 73, 85, 86, 88, 89, 92, 95, 97, 100, 105, 110, 111, 112, 120, 123, 134, 134, 142], "ζ = 1": [29, 30, 31, 32, 33, 42, 49, 51, 52, 52, 54, 55, 62, 63, 64, 70, 71, 72, 73, 77, 82, 86, 92, 94, 94, 98, 98, 101, 102, 111, 114, 123, 133, 133, 135, 139]}, "(0, 0, ζ)": {"ζ = 0": [0, 0, 0, 11, 24, 41, 52, 52, 55, 56, 60, 60, 61, 62, 69, 71, 72, 77, 80, 87, 87, 91, 93, 95, 96, 99, 99, 101, 102, 108, 109, 115, 127, 133, 135, 142], "ζ = 1/4*": [24, 24, 34, 47, 49, 49, 51, 56, 56, 56, 58, 60, 60, 63, 64, 68, 71, 76, 83, 83, 89, 90, 90, 92, 95, 97, 99, 101, 104, 105, 107, 111, 133, 134, 136, 144], "ζ = 1/2": [44, 44, 45, 46, 46, 48, 52, 55, 57, 58, 60, 61, 64, 64, 68, 72, 73, 77, 80, 82, 85, 86, 88, 91, 92, 95, 98, 100, 102, 107, 108, 111, 133, 138, 138, 146]}}, "density_of_states": {"bin_width_cm-1": 10, "percent_of_modes": [0, 1, 2, 5, 10, 12, 14, 10, 11, 11, 8, 5, 3, 7, 2], "percent_imaginary": "<0.1"}, "mean_frequency_cm-1": null, "zero_point_energy_meV_per_atom": null, "vibrational_entropy_J_per_K_mol_atoms": null, "isochoric_heat_capacity_J_per_K_mol_atoms": null}, "structure": {"cell": {"a": 7.846, "b": 13.583, "c": 7.837, "beta": 109.47}, "sites": [["Sr", "2a", 0, 0, 0], ["Sn", "2d", 0, 0.5, 0.5], ["Sn", "4g", 0, 0.3327, 0], ["Sn", "4h", 0, 0.1638, 0.5], ["Te", "4i", 0.2581, 0, 0.7485], ["Te", "8j", 0.2443, 0.3292, 0.745]], "relaxed_in": "r²SCAN+rVV10", "starting_structure": "a calculated one from the Alexandria database"}, "ground_state": {"method": "r²SCAN+rVV10", "program": "our DFT code", "energy_above_hull_meV_per_atom": 29, "magnetic_order": "none"}, "notes_on_the_results": {"notes": ["For the interpolation, each force constant, apart from the dipoles' part, which is summed by Ewald's method, is shared among its pair's periodic images, with weights that fall as the seventh power of their distance, and the shares are then adjusted to meet Born and Huang's conditions of rotational invariance and zero stress. That leaves the modes at the superlattice's own wavevectors as they were calculated.", "There are imaginary modes at 1 of the 6 wavevectors that were calculated. The lowest calculated mode is 21i cm⁻¹ at Γ. It has 58% of its kinetic energy on Sn and 42% on Te. Sn moves furthest. So the crystal would probably distort at 0 K, unless zero-point motion prevents it. Heat can make such a structure stable, which harmonic phonons can't show.", "The sums over the modes don't count as values, since they need every mode to be real. With every imaginary mode taken as a real one of the same size, the sums over the zone give a mean frequency of 79 cm⁻¹, a zero-point energy of 14.7 meV per atom, and at 298 K an entropy of 51.2 and a heat capacity of 24.6 J/(K·mol of atoms).", "The dispersion's lines are in the reciprocal axes of the conventional cell, and run from Γ up to the wave that doubles the primitive cell. A point with * is interpolated, which is least sure for the lowest branches, and can make a real mode imaginary, or an imaginary one real. At ζ = 0 the longitudinal modes have their shift for that direction."]}, "run_times": {"this_property": ["Our DFT code, r²SCAN+rVV10 single point, 99 runs: from 14 s (12 atoms, 192 k-points) to 4.7 min (24 atoms, 96 k-points) on 16 vCPUs, summing to 2.8 h.", "Our DFT code, r²SCAN DFPT permittivity and Born charges with their ground state (12 atoms, 5×5×5 k-mesh, 8×8×8 k-mesh for the density and further k-points of its own for the field's response): 29 min on 16 vCPUs (Intel Xeon).", "phonopy, phonon spectrum and thermal properties from given force constants (12 atoms): 3 s on 4 vCPUs (AMD EPYC).", "phonopy, phonon spectrum and thermal properties from given force constants (12 atoms): 17 s on 1 vCPU (Intel Xeon).", "phonopy, phonon density of states from given force constants (12 atoms): 4 s on 1 vCPU (Intel Xeon).", "phonopy, phonon dispersion from given force constants (12 atoms): 1 s on 1 vCPU (Intel Xeon).", "Together these used 53 vCPU-hours."]}}